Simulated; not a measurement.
{"formula": "RhVSe4", "space_group": "Pmn2_1", "property": "band gap", "method": {"name": "HSE06, without phonons or spin–orbit coupling", "program": "dft", "known_error": "In our tests HSE06 left no gap in two magnets that are measured to have one of about 1 eV or more."}, "notes": ["The calculation keeps the crystal's symmetry, so it could miss a gap that needs orbitals or charges to order, or atoms to pair.", "The remaining notes are on the crystal's structure and ground state.", "Without a U, r²SCAN+rVV10 can turn an insulating sulfide or selenide with moments into a metal, as r²SCAN did GaV₄S₈ in our tests, though most such metals had no gap in HSE06 either."], "caution": "Some of these results are doubtful; see the notes after them.", "values": {"band_gap_eV": 0.0, "sizes_of_the_largest_moments_within_atomic_spheres_μB": {"V": 1.17, "Se": 0.18}}, "structure": {"cell": {"a": 3.473, "b": 11.702, "c": 12.015}, "sites": [["Rh", "2a", 0, 0.0342, 0], ["Rh", "2a", 0, 0.2485, 0.4997], ["V", "2a", 0, 0.5479, 0.007], ["V", "2a", 0, 0.7616, 0.4956], ["Se", "2a", 0, 0.0656, 0.392], ["Se", "2a", 0, 0.1879, 0.8591], ["Se", "2a", 0, 0.3501, 0.1044], ["Se", "2a", 0, 0.4005, 0.6435], ["Se", "2a", 0, 0.5639, 0.4002], ["Se", "2a", 0, 0.6818, 0.8642], ["Se", "2a", 0, 0.8517, 0.1071], ["Se", "2a", 0, 0.8984, 0.6358]], "relaxed_in": "r²SCAN+rVV10", "starting_structure": "a guess, made by putting other elements into a known structure and scaling its cell"}, "ground_state": {"method": "r²SCAN+rVV10", "program": "dft", "energy_above_hull_meV_per_atom": 25, "band_gap_eV": 0.0, "magnetic_order": "antiferromagnetic", "kind_of_order_is_decided_in_this_method": false}, "notes_on_the_results": {"notes": ["HSE06's state is the lower of two that were found with the d or f orbitals filled differently, by 9 meV per atom.", "The moments change markedly in HSE06: one on V is 1.17 μB, against 0.29 μB in r²SCAN+rVV10.", "The remaining notes are on the crystal's structure and ground state.", "The magnetic order is undecided, since the lowest states are too close to rank with confidence. DFT often gives a metal weak moments that the real one lacks, so this one's may not be real."]}, "run_times": {"this_property": ["HSE06 single point with band energies, 2 runs (24 atoms, 32 k-points, bands at 5 k-points, spin-polarised): 5.0 to 6.4 min each on 32 vCPUs (Intel Xeon).", "PBEsol+U single point, 6 runs (24 atoms, 6 k-points, spin-polarised): 21 to 46 s each on 4 vCPUs (Intel Xeon), summing to 3.5 min.", "PBEsol+U search for the lowest filling of the orbitals (24 atoms, 6 k-points, spin-polarised, light settings): 5.5 min on 4 vCPUs (Intel Xeon).", "Together these used 6.7 vCPU-hours."]}}